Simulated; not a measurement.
{"formula": "Ni3RuIr3", "space_group": "P6_3/m", "property": "plasma frequency and Fermi velocity", "method": {"name": "r²SCAN", "program": "The DFT code and BoltzTraP2 26.3.1", "known_error": "In our tests on 28 metals, its plasma frequencies missed the measured ones by 13% in the median and were mostly too high, most of all in the magnets Fe and FeSn, at 1.7 and 2.6 times the measured."}, "notes": ["BoltzTraP2 interpolated the bands from 2508 irreducible k-points. The sums over the Fermi surface are at 300 K, without spin–orbit coupling. The plasma frequency is Drude's, unscreened. All electrons are taken to have one mean free path λ, which isn't calculated. Correlations that make electrons heavier are left out.", "These are the figures of the magnetic order that is given, and can change much with that order.", "The remaining notes are on the crystal's structure and ground state.", "r²SCAN can give a metal moments that are too large, or that the real one lacks, and can choose the wrong order."], "structure": {"cell": {"a": 6.949, "c": 4.244}, "sites": [["Ni", "6h", 0.0409, 0.2281, 0.25], ["Ru", "2c", "1/3", "2/3", 0.25], ["Ir", "6h", 0.4622, 0.3724, 0.25]], "relaxed_in": "r²SCAN", "starting_structure": "a calculated one from the Alexandria database"}, "values": {"plasma_frequency_eV": 3.1, "rms_fermi_velocity_1e5_m_per_s": 1.97, "resistivity_times_mean_free_path_1e-16_ohm_m2": 11.6, "lowest_plasma_frequency_eV": 2.6, "highest_plasma_frequency_eV": 3.92, "resistivity_times_mean_free_path_along_best_axis_1e-16_ohm_m2": 7.78, "resistivity_times_mean_free_path_along_worst_axis_1e-16_ohm_m2": 15.5, "spin_polarisation_of_current_percent": -3}, "ground_state": {"method": "r²SCAN", "program": "dft", "energy_above_hull_meV_per_atom": 70, "magnetic_order": "ferromagnetic"}, "notes_on_the_results": {"notes": ["The plasma frequency is 2.60 eV in the ab plane and 3.92 along c, with a root mean square of 3.10.", "The resistivity times λ is 15.5 × 10⁻¹⁶ Ω m² in the ab plane and 7.78 along c, with a harmonic mean of 11.6.", "The mean plasma frequency is 2.16 eV for the majority spin and 2.22 eV for the minority spin, which add in squares. In these sums the two spins have 0.45 and 0.76 states per eV and atom, with root-mean-square velocities of 2.26 and 1.78 × 10⁵ m/s. With one relaxation time, the current's spin polarisation is 3%, in favour of the minority spin."]}, "run_times": {"this_property": ["r²SCAN single point with band energies, 18 runs (14 atoms, 576 k-points, spin-polarised): from 31 s (bands at 326 k-points) to 2.0 min (bands at 320 k-points) on 16 vCPUs, summing to 24 min.", "BoltzTraP2, band interpolation and Boltzmann transport, 5 runs (14 atoms): from 7 s (24 bands, 54 irreducible k-points) to 61 s (25 bands, 2,508 irreducible k-points) on 4 vCPUs (AMD EPYC), summing to 1.7 min.", "Together these used 6.6 vCPU-hours."]}}